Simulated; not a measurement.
{"material": "Al(111) on TiSi₂(111) (C49 structure)", "family": "metal films on silicides and a germanide", "design": {"metal": "Al(111)", "substrate": "C49-TiSi2(111)"}, "interface": "Al(111) on TiSi₂(111) (C49 structure)", "metal_structure": "fcc", "model": "A clean film on a clean face, at 0 K. It is strained to a common cell with at least six of its atoms to a layer, and never to a smaller one or a multiple of that, even where the two lattices match, so it usually meets the face at many different sites. The work of adhesion is the work to part them, or twice the metal's surface energy if that is less. The contact angle follows from it by the Young–Dupré equation.", "method": "r²SCAN+rVV10 with PAW at 450 eV, in the DFT code. The learned potential PET-MAD searched for the face's reconstruction and the film's placing, and DFT relaxed the lowest that it found, with the ceramic's lower half held and the film's outer layers rigid. There is no dipole correction. Each material's crystal and surface energy, and an insulator's band edges, were calculated once beforehand, and aren't among this design's timed runs.", "check_against_measurements": {"summary": "No measurement of wetting was found for these crystals, so the values are unchecked. On insulating oxides and halides, the same method's changes were 0.73 J/m² off, against 0.84 for predicting none.", "properties": {}}, "work_of_adhesion_J_per_m2": 1.92, "work_to_part_J_per_m2": 1.92, "work_to_part_before_sides_relax_J_per_m2": 2.2, "work_to_part_by_PET_MAD_J_per_m2": 1.55, "contact_angle_degrees": 30, "metal_surface_energy_J_per_m2": 1.03, "ceramic_surface_energy_mean_of_both_faces_J_per_m2": 1.95, "first_layer_above_highest_ceramic_atom_angstrom": 1.9, "first_layer_to_nearest_ceramic_atom": {"Al–Si": {"least_angstrom": 2.45, "mean_angstrom": 2.63}, "Al–Ti": {"least_angstrom": 2.89, "mean_angstrom": 3.43}}, "in_the_top_angstrom_of_a_cell_of_the_bare_face": "3 Si and 1 Ti", "area_angstrom2": 102.9, "film_principal_strains": [0.0379, -0.0406], "angle_as_laid_between_film_shortest_in_plane_bond_and_face_shortest_repeat_degrees": 27.9, "k_mesh": [5, 2, 1], "crystals": ["TiSi₂ is indexed in Cmcm, with a = 3.521 Å, b = 13.469 Å, c = 3.562 Å, as DFT relaxed it. It started from the Materials Project's entry mp-1077503, which PET-MAD relaxed first."], "structure_relaxed_by_PET_MAD": {"cell_angstrom": [[0.891, 4.929, 0.0], [-19.992, 4.929, 0.0], [0.0, 0.0, 29.072]], "elements": ["Si", "Si", "Si", "Ti", "Ti", "Ti", "Ti", "Ti", "Ti", "Si", "Si", "Si", "Si", "Si", "Si", "Si", "Si", "Si", "Si", "Si", "Si", "Ti", "Ti", "Ti", "Ti", "Ti", "Ti", "Si", "Si", "Si", "Si", "Si", "Si", "Si", "Si", "Si", "Si", "Si", "Si", "Ti", "Ti", "Ti", "Ti", "Ti", "Ti", "Si", "Si", "Si", "Si", "Si", "Si", "Si", "Si", "Si", "Si", "Si", "Si", "Ti", "Ti", "Ti", "Ti", "Ti", "Ti", "Si", "Si", "Si", "Si", "Si", "Si", "Si", "Si", "Si", "Al", "Al", "Al", "Al", "Al", "Al", "Al", "Al", "Al", "Al", "Al", "Al", "Al", "Al", "Al", "Al", "Al", "Al", "Al", "Al", "Al", "Al", "Al", "Al", "Al", "Al", "Al", "Al", "Al", "Al", "Al", "Al", "Al", "Al", "Al", "Al", "Al", "Al", "Al", "Al", "Al", "Al", "Al", "Al", "Al", "Al", "Al", "Al", "Al", "Al", "Al", "Al", "Al", "Al", "Al", "Al", "Al", "Al", "Al", "Al"], "positions_angstrom": [[-6.299, 2.991, 5.5], [-12.369, 7.92, 5.5], [-19.33, 7.92, 5.5], [-0.333, 0.614, 5.846], [-6.404, 5.543, 5.846], [-13.364, 5.543, 5.846], [-3.916, 3.774, 6.572], [-10.877, 3.774, 6.572], [-16.947, 8.703, 6.572], [-4.792, 1.391, 6.356], [-10.863, 6.321, 6.356], [-17.823, 6.321, 6.356], [-1.493, 4.621, 7.154], [-8.454, 4.621, 7.154], [-15.415, 4.621, 7.154], [-1.939, 2.167, 7.19], [-8.01, 7.096, 7.19], [-14.97, 7.096, 7.19], [-5.417, 5.363, 8.098], [-12.378, 5.363, 8.098], [-19.339, 5.363, 8.098], [0.478, 2.98, 8.179], [-6.482, 2.98, 8.179], [-12.553, 7.91, 8.179], [-3.852, 1.244, 8.912], [-9.922, 6.174, 8.912], [-16.883, 6.174, 8.912], [-3.904, 3.794, 9.05], [-10.864, 3.794, 9.05], [-16.935, 8.723, 9.05], [-1.472, 2.079, 9.744], [-8.432, 2.079, 9.744], [-14.502, 7.008, 9.744], [-1.036, 4.545, 9.746], [-7.997, 4.545, 9.746], [-14.958, 4.545, 9.746], [-5.508, 2.806, 10.515], [-11.577, 7.746, 10.518], [-18.541, 7.757, 10.536], [-5.626, 5.376, 10.669], [-12.582, 5.386, 10.673], [-19.536, 5.392, 10.677], [-2.95, 3.596, 11.391], [-9.92, 3.609, 11.392], [-15.982, 8.557, 11.398], [-4.02, 1.222, 11.504], [-10.099, 6.16, 11.517], [-17.035, 6.19, 11.517], [-0.605, 4.451, 12.198], [-7.577, 4.464, 12.186], [-14.528, 4.48, 12.179], [-1.052, 1.992, 12.202], [-8.039, 2.006, 12.188], [-14.082, 6.951, 12.196], [-4.673, 5.196, 13.172], [-11.646, 5.217, 13.233], [-18.559, 5.287, 13.209], [-5.625, 2.819, 13.009], [-11.688, 7.77, 13.016], [-18.622, 7.831, 13.062], [-2.971, 1.026, 13.829], [-9.036, 5.966, 13.839], [-15.921, 6.042, 13.849], [-3.218, 3.558, 14.124], [-10.148, 3.618, 14.17], [-16.192, 8.629, 14.168], [-0.597, 2.04, 14.637], [-6.528, 6.718, 14.544], [-13.438, 6.708, 14.599], [0.056, 4.518, 14.588], [-7.055, 4.335, 14.592], [-14.018, 4.297, 14.56], [-9.597, 7.376, 16.477], [-7.845, 9.731, 16.504], [-6.814, 7.27, 16.92], [-12.308, 7.733, 16.694], [-10.55, 10.012, 16.335], [-15.117, 7.857, 16.417], [-13.319, 10.293, 16.8], [-17.916, 8.155, 16.121], [-16.07, 10.434, 16.511], [-20.608, 8.711, 16.846], [-18.706, 10.879, 16.729], [-22.342, 14.39, 16.481], [-21.494, 11.555, 16.6], [-24.979, 14.55, 16.789], [-24.109, 12.053, 15.768], [-9.332, 9.053, 18.819], [-8.453, 6.426, 18.937], [-6.594, 8.8, 19.037], [-12.037, 9.366, 18.989], [-11.141, 6.721, 18.93], [-14.836, 9.648, 18.941], [-13.887, 7.078, 18.94], [-17.512, 9.97, 18.982], [-15.728, 12.285, 18.78], [-20.243, 10.404, 18.962], [-18.405, 12.649, 18.97], [-22.964, 10.718, 18.926], [-21.201, 13.013, 18.995], [-25.658, 11.055, 19.06], [-23.863, 13.297, 18.897], [-9.018, 10.658, 21.269], [-8.101, 8.029, 21.269], [-7.184, 5.4, 21.269], [-11.743, 10.986, 21.269], [-10.826, 8.357, 21.269], [-14.468, 11.315, 21.269], [-13.55, 8.686, 21.269], [-17.193, 11.643, 21.269], [-16.276, 9.014, 21.269], [-19.918, 11.972, 21.269], [-19.0, 9.343, 21.269], [-22.643, 12.301, 21.269], [-21.725, 9.672, 21.269], [-25.368, 12.629, 21.269], [-24.45, 10.0, 21.269], [-9.612, 7.371, 23.572], [-7.804, 9.672, 23.572], [-6.886, 7.043, 23.572], [-12.336, 7.7, 23.572], [-10.529, 10.0, 23.572], [-15.061, 8.029, 23.572], [-13.254, 10.329, 23.572], [-17.786, 8.357, 23.572], [-15.978, 10.658, 23.572], [-20.511, 8.686, 23.572], [-18.704, 10.986, 23.572], [-22.346, 13.944, 23.572], [-21.428, 11.315, 23.572], [-25.071, 14.272, 23.572], [-24.154, 11.643, 23.572]]}, "structure_relaxed_by_DFT": {"cell_angstrom": [[0.891, 4.929, 0.0], [-19.992, 4.929, 0.0], [0.0, 0.0, 29.072]], "elements": ["Si", "Si", "Si", "Ti", "Ti", "Ti", "Ti", "Ti", "Ti", "Si", "Si", "Si", "Si", "Si", "Si", "Si", "Si", "Si", "Si", "Si", "Si", "Ti", "Ti", "Ti", "Ti", "Ti", "Ti", "Si", "Si", "Si", "Si", "Si", "Si", "Si", "Si", "Si", "Si", "Si", "Si", "Ti", "Ti", "Ti", "Ti", "Ti", "Ti", "Si", "Si", "Si", "Si", "Si", "Si", "Si", "Si", "Si", "Si", "Si", "Si", "Ti", "Ti", "Ti", "Ti", "Ti", "Ti", "Si", "Si", "Si", "Si", "Si", "Si", "Si", "Si", "Si", "Al", "Al", "Al", "Al", "Al", "Al", "Al", "Al", "Al", "Al", "Al", "Al", "Al", "Al", "Al", "Al", "Al", "Al", "Al", "Al", "Al", "Al", "Al", "Al", "Al", "Al", "Al", "Al", "Al", "Al", "Al", "Al", "Al", "Al", "Al", "Al", "Al", "Al", "Al", "Al", "Al", "Al", "Al", "Al", "Al", "Al", "Al", "Al", "Al", "Al", "Al", "Al", "Al", "Al", "Al", "Al", "Al", "Al", "Al", "Al"], "positions_angstrom": [[-6.299, 2.991, 5.5], [-12.369, 7.92, 5.5], [-19.33, 7.92, 5.5], [-0.333, 0.614, 5.846], [-6.404, 5.543, 5.846], [-13.364, 5.543, 5.846], [-3.916, 3.774, 6.572], [-10.877, 3.774, 6.572], [-16.947, 8.703, 6.572], [-4.792, 1.391, 6.356], [-10.863, 6.321, 6.356], [-17.823, 6.321, 6.356], [-1.493, 4.621, 7.154], [-8.454, 4.621, 7.154], [-15.415, 4.621, 7.154], [-1.939, 2.167, 7.19], [-8.01, 7.096, 7.19], [-14.97, 7.096, 7.19], [-5.417, 5.363, 8.098], [-12.378, 5.363, 8.098], [-19.339, 5.363, 8.098], [0.478, 2.98, 8.179], [-6.482, 2.98, 8.179], [-12.553, 7.91, 8.179], [-3.852, 1.244, 8.912], [-9.922, 6.174, 8.912], [-16.883, 6.174, 8.912], [-3.904, 3.794, 9.05], [-10.864, 3.794, 9.05], [-16.935, 8.723, 9.05], [-1.472, 2.079, 9.744], [-8.432, 2.079, 9.744], [-14.502, 7.008, 9.744], [-1.036, 4.545, 9.746], [-7.997, 4.545, 9.746], [-14.958, 4.545, 9.746], [-5.491, 2.798, 10.524], [-11.561, 7.736, 10.521], [-18.522, 7.752, 10.546], [-5.616, 5.362, 10.658], [-12.574, 5.373, 10.672], [-19.528, 5.382, 10.675], [-2.951, 3.589, 11.401], [-9.918, 3.6, 11.406], [-15.979, 8.558, 11.417], [-4.008, 1.215, 11.512], [-10.09, 6.151, 11.521], [-17.019, 6.188, 11.533], [-0.594, 4.438, 12.206], [-7.554, 4.445, 12.186], [-14.512, 4.462, 12.186], [-1.038, 1.983, 12.207], [-8.02, 1.989, 12.192], [-14.065, 6.938, 12.206], [-4.636, 5.182, 13.154], [-11.609, 5.207, 13.238], [-18.539, 5.286, 13.211], [-5.61, 2.801, 13.039], [-11.654, 7.757, 13.03], [-18.601, 7.824, 13.088], [-2.957, 1.007, 13.839], [-9.017, 5.96, 13.827], [-15.9, 6.032, 13.872], [-3.221, 3.546, 14.144], [-10.1, 3.617, 14.171], [-16.201, 8.622, 14.193], [-0.612, 2.045, 14.637], [-6.501, 6.635, 14.556], [-13.398, 6.668, 14.593], [0.086, 4.513, 14.588], [-7.115, 4.265, 14.603], [-13.985, 4.28, 14.549], [-9.641, 7.39, 16.455], [-7.892, 9.765, 16.502], [-6.866, 7.323, 16.885], [-12.336, 7.735, 16.685], [-10.609, 10.002, 16.473], [-15.103, 7.854, 16.416], [-13.386, 10.28, 16.767], [-17.89, 8.152, 16.198], [-16.092, 10.42, 16.492], [-20.594, 8.717, 16.836], [-18.723, 10.89, 16.724], [-22.317, 14.375, 16.485], [-21.487, 11.547, 16.608], [-24.961, 14.62, 16.719], [-24.089, 12.042, 15.796], [-9.322, 9.035, 18.856], [-8.448, 6.421, 18.921], [-6.576, 8.806, 19.022], [-12.044, 9.364, 18.963], [-11.141, 6.713, 18.92], [-14.836, 9.619, 18.936], [-13.89, 7.053, 18.928], [-17.516, 9.948, 18.956], [-15.721, 12.266, 18.799], [-20.248, 10.387, 18.964], [-18.4, 12.634, 18.956], [-22.97, 10.71, 18.922], [-21.189, 13.006, 18.985], [-25.659, 11.071, 19.027], [-23.856, 13.296, 18.831], [-9.013, 10.656, 21.261], [-8.096, 8.027, 21.261], [-7.179, 5.398, 21.261], [-11.738, 10.985, 21.261], [-10.821, 8.356, 21.261], [-14.463, 11.313, 21.261], [-13.546, 8.684, 21.261], [-17.188, 11.642, 21.261], [-16.271, 9.013, 21.261], [-19.913, 11.97, 21.261], [-18.996, 9.342, 21.261], [-22.638, 12.299, 21.261], [-21.721, 9.67, 21.261], [-25.363, 12.628, 21.261], [-24.446, 9.999, 21.261], [-9.607, 7.37, 23.564], [-7.799, 9.67, 23.564], [-6.882, 7.041, 23.564], [-12.332, 7.698, 23.564], [-10.524, 9.999, 23.564], [-15.057, 8.027, 23.564], [-13.249, 10.327, 23.564], [-17.782, 8.356, 23.564], [-15.974, 10.656, 23.564], [-20.507, 8.684, 23.564], [-18.699, 10.985, 23.564], [-22.341, 13.942, 23.564], [-21.424, 11.313, 23.564], [-25.066, 14.271, 23.564], [-24.149, 11.642, 23.564]]}, "run_times": ["search of a film's placings with PET-MAD (132 atoms): 119 s on 16 vCPUs (Intel Xeon).", "r²SCAN+rVV10 relaxation of a slab, 5 runs (60 to 132 atoms): 30 to 497 s each on 16 vCPUs (AMD EPYC, Intel Xeon)."]}